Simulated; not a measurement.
{"material": "amorphous Hf₀.₉Ga₀.₁O₁.₄₂N₀.₃₅ on 4H-SiC", "family": "amorphous insulators on GaN and silicon carbide", "design": {"channel": "4H-SiC", "host": "Hf", "guest": "Ga", "share": 0.1, "nitrogen": 0.2}, "what": "one periodic stack of partly crystallised Hf₀.₉Ga₀.₁O₁.₄₂N₀.₃₅ and 4H-SiC(0001), with two interfaces", "formula": "Ga4Hf35C120H24N16O64Si120", "method": "Quenched from the melt with the learned potential PET-MAD, and partly relaxed in r²SCAN with the channel's inner planes held. The barriers use this stack's line-up, HSE06 edges for the channel, and dielectric-dependent PBE0 edges for the vibrating glass. The channel is two mirrored halves, whose backs are capped with hydrogen and face each other across a gap.", "check_against_measurements": {"summary": "Barriers for holes were compared with 18 photoemission values from three groups, mostly of simple oxides on GaN. A change of insulator within one group's values was 0.63 eV off, against 1.03 eV for predicting no change, but among the metal oxides alone it was hardly better than predicting no change. Barriers for electrons failed the same check (1.6 eV off, no better than no change), and oxynitrides, the interface's own dipole and the other properties are unchecked.", "properties": {"barrier for holes": {"bar": "missed, with an error in a change of 0.63 eV, where 0.5 was allowed and predicting no change gives 1.03", "least_change_taken_as_resolved": "0.65 eV"}}, "failed": {"barrier for electrons": "an error in a change of 1.63 eV, against a bar of 0.50 and 1.60 for predicting no change"}}, "known_limit": "Against 12 measured cases on GaN and SiC, ten of this method's conduction edges were within about 0.8 eV, as often high as low. MgO's was about 3 eV too low, and that of an oxide of Al and Ti 1.5 eV too high. So a change in the barrier for electrons between insulators was no better than predicting none.", "caveats": ["By our own rule, a cell is partly crystallised if its cations' strongest Bragg peak is over half a perfect crystal's. Glassy ones have 0.15 to 0.4 of it, and some lie between.", "The hybrid's gaps of these glasses can miss those of real films by about 2 eV either way. Silica's is 9.9 eV against a measured 8.9 (Afanas'ev and Stesmans, 2000), and MgO's barriers on GaN are 2.3 eV for holes and 0.1 for electrons, against a measured 1.2 and 2.8 (Supardan and colleagues, 2019)."], "against_photoemission": "This very pair wasn't compared. In the check's HfO₂ on 4H-SiC, the insulator's conduction edge over the channel's valence edge is 0.23 eV above one group's measured value, and the barrier for holes is 0.57 eV above one group's measured value. Nitrogen moves the valence edge, and this design may miss by another amount.", "quench_ps": 13.8, "partly_crystallised": true, "strongest_bragg_peak_of_the_cations": 0.503, "barriers_ev": {"electrons": 0.38, "holes": 1.23}, "r2scan_gap_at_one_k_point_ev": 2.623, "largest_force_left_ev_angstrom": 0.092, "structure_from_learned_potential": {"lattice_angstrom": [[9.228, 5.328, 0.0], [-9.228, 5.328, 0.0], [0.0, 0.0, 45.833]], "sites_fractional": [["Si", 0.002, 0.503, 0.5979], ["Si", 0.1675, 0.832, 0.5965], ["Si", 0.0002, 0.0026, 0.5969], ["Si", 0.1651, 0.334, 0.5971], ["Si", 0.3339, 0.6679, 0.5979], ["Si", 0.3339, 0.1679, 0.5972], ["Si", 0.4997, 0.4998, 0.598], ["Si", 0.6676, 0.8324, 0.5991], ["Si", 0.4997, 0.002, 0.5987], ["Si", 0.6662, 0.332, 0.5996], ["Si", 0.8302, 0.6659, 0.5977], ["Si", 0.8281, 0.165, 0.599], ["C", 0.1672, 0.6666, 0.5835], ["C", 0.3328, 0.9996, 0.5843], ["C", 0.1661, 0.1677, 0.5837], ["C", 0.3328, 0.5003, 0.5846], ["C", 0.5019, 0.8347, 0.5854], ["C", 0.5016, 0.3343, 0.5846], ["C", 0.6657, 0.6671, 0.5841], ["C", 0.832, 0.0001, 0.5849], ["C", 0.6654, 0.1669, 0.5842], ["C", 0.8331, 0.5002, 0.5854], ["C", 0.9996, 0.8338, 0.5845], ["C", 0.997, 0.3329, 0.5848], ["Si", 0.1667, 0.6664, 0.5426], ["Si", 0.3335, 1.0, 0.543], ["Si", 0.1665, 0.1669, 0.5427], ["Si", 0.3333, 0.5001, 0.5431], ["Si", 0.5008, 0.8338, 0.5435], ["Si", 0.5007, 0.3337, 0.5432], ["Si", 0.6663, 0.6668, 0.543], ["Si", 0.8326, 0.9999, 0.5432], ["Si", 0.6664, 0.1668, 0.5433], ["Si", 0.8329, 0.4996, 0.5434], ["Si", 0.9998, 0.8334, 0.5429], ["Si", 0.999, 0.3331, 0.5432], ["C", 0.1667, 0.5, 0.5294], ["C", 0.3333, 0.8333, 0.5294], ["C", 0.1667, 1.0, 0.5294], ["C", 0.3333, 0.3333, 0.5294], ["C", 0.5, 0.6667, 0.5294], ["C", 0.5, 0.1667, 0.5294], ["C", 0.6667, 0.5, 0.5294], ["C", 0.8333, 0.8333, 0.5294], ["C", 0.6667, 1.0, 0.5294], ["C", 0.8333, 0.3333, 0.5294], ["C", 0.0, 0.6667, 0.5294], ["C", 0.0, 0.1667, 0.5294], ["Si", 0.1667, 0.5, 0.488], ["Si", 0.3333, 0.8333, 0.488], ["Si", 0.1667, 1.0, 0.488], ["Si", 0.3333, 0.3333, 0.488], ["Si", 0.5, 0.6667, 0.488], ["Si", 0.5, 0.1667, 0.488], ["Si", 0.6667, 0.5, 0.488], ["Si", 0.8333, 0.8333, 0.488], ["Si", 0.6667, 1.0, 0.488], ["Si", 0.8333, 0.3333, 0.488], ["Si", 0.0, 0.6667, 0.488], ["Si", 0.0, 0.1667, 0.488], ["C", 0.1667, 0.6667, 0.4743], ["C", 0.3333, 0.0, 0.4743], ["C", 0.1667, 0.1667, 0.4743], ["C", 0.3333, 0.5, 0.4743], ["C", 0.5, 0.8333, 0.4743], ["C", 0.5, 0.3333, 0.4743], ["C", 0.6667, 0.6667, 0.4743], ["C", 0.8333, 0.0, 0.4743], ["C", 0.6667, 0.1667, 0.4743], ["C", 0.8333, 0.5, 0.4743], ["C", 0.0, 0.8333, 0.4743], ["C", 0.0, 0.3333, 0.4743], ["Si", 0.1667, 0.6667, 0.4331], ["Si", 0.3333, 0.0, 0.4331], ["Si", 0.1667, 0.1667, 0.4331], ["Si", 0.3333, 0.5, 0.4331], ["Si", 0.5, 0.8333, 0.4331], ["Si", 0.5, 0.3333, 0.4331], ["Si", 0.6667, 0.6667, 0.4331], ["Si", 0.8333, 0.0, 0.4331], ["Si", 0.6667, 0.1667, 0.4331], ["Si", 0.8333, 0.5, 0.4331], ["Si", 0.0, 0.8333, 0.4331], ["Si", 0.0, 0.3333, 0.4331], ["C", 1.0, 0.5, 0.4195], ["C", 0.1667, 0.8333, 0.4195], ["C", 0.0, 0.0, 0.4195], ["C", 0.1667, 0.3333, 0.4195], ["C", 0.3333, 0.6667, 0.4195], ["C", 0.3333, 0.1667, 0.4195], ["C", 0.5, 0.5, 0.4195], ["C", 0.6667, 0.8333, 0.4195], ["C", 0.5, 1.0, 0.4195], ["C", 0.6667, 0.3333, 0.4195], ["C", 0.8333, 0.6667, 0.4195], ["C", 0.8333, 0.1667, 0.4195], ["Si", 1.0, 0.5, 0.3782], ["Si", 0.1667, 0.8333, 0.3782], ["Si", 0.0, 0.0, 0.3782], ["Si", 0.1667, 0.3333, 0.3782], ["Si", 0.3333, 0.6667, 0.3782], ["Si", 0.3333, 0.1667, 0.3782], ["Si", 0.5, 0.5, 0.3782], ["Si", 0.6667, 0.8333, 0.3782], ["Si", 0.5, 1.0, 0.3782], ["Si", 0.6667, 0.3333, 0.3782], ["Si", 0.8333, 0.6667, 0.3782], ["Si", 0.8333, 0.1667, 0.3782], ["C", 0.1667, 0.6667, 0.3644], ["C", 0.3333, 0.0, 0.3644], ["C", 0.1667, 0.1667, 0.3644], ["C", 0.3333, 0.5, 0.3644], ["C", 0.5, 0.8333, 0.3644], ["C", 0.5, 0.3333, 0.3644], ["C", 0.6667, 0.6667, 0.3644], ["C", 0.8333, 0.0, 0.3644], ["C", 0.6667, 0.1667, 0.3644], ["C", 0.8333, 0.5, 0.3644], ["C", 0.0, 0.8333, 0.3644], ["C", 0.0, 0.3333, 0.3644], ["H", 0.1667, 0.6667, 0.3411], ["H", 0.3333, 0.0, 0.3411], ["H", 0.1667, 0.1667, 0.3411], ["H", 0.3333, 0.5, 0.3411], ["H", 0.5, 0.8333, 0.3411], ["H", 0.5, 0.3333, 0.3411], ["H", 0.6667, 0.6667, 0.3411], ["H", 0.8333, 0.0, 0.3411], ["H", 0.6667, 0.1667, 0.3411], ["H", 0.8333, 0.5, 0.3411], ["H", 0.0, 0.8333, 0.3411], ["H", 0.0, 0.3333, 0.3411], ["Si", 0.9991, 0.5, 0.9997], ["Si", 0.1661, 0.8342, 0.0005], ["Si", 0.0008, 0.0023, 0.0012], ["Si", 0.1639, 0.3327, 0.9997], ["Si", 0.3355, 0.6722, 0.0012], ["Si", 0.3318, 0.1669, 0.9988], ["Si", 0.4966, 0.5006, 0.0004], ["Si", 0.6676, 0.8366, 0.9996], ["Si", 0.4981, 0.0005, 0.9989], ["Si", 0.6665, 0.3372, 0.9995], ["Si", 0.8339, 0.6662, 0.0004], ["Si", 0.8336, 0.1694, 0.9993], ["C", 0.166, 0.6673, 0.0135], ["C", 0.3335, 0.0017, 0.0135], ["C", 0.1672, 0.1677, 0.0137], ["C", 0.3315, 0.5019, 0.0137], ["C", 0.502, 0.8375, 0.0138], ["C", 0.4985, 0.334, 0.0133], ["C", 0.6663, 0.6671, 0.0131], ["C", 0.8341, 0.0025, 0.0138], ["C", 0.6647, 0.1683, 0.0124], ["C", 0.8331, 0.5006, 0.0138], ["C", 0.9988, 0.8338, 0.0139], ["C", 0.9993, 0.3346, 0.0137], ["Si", 0.1665, 0.6665, 0.0549], ["Si", 0.3338, 0.0006, 0.0547], ["Si", 0.1669, 0.1669, 0.0549], ["Si", 0.3329, 0.5002, 0.0549], ["Si", 0.5006, 0.8344, 0.0549], ["Si", 0.4996, 0.3332, 0.0547], ["Si", 0.6666, 0.6667, 0.0547], ["Si", 0.8335, 0.0006, 0.0549], ["Si", 0.666, 0.1668, 0.0543], ["Si", 0.8331, 0.4999, 0.055], ["Si", 0.9997, 0.8334, 0.0551], ["Si", 0.9999, 0.3335, 0.0547], ["C", 0.1667, 0.5, 0.0686], ["C", 0.3333, 0.8333, 0.0686], ["C", 0.1667, 1.0, 0.0686], ["C", 0.3333, 0.3333, 0.0686], ["C", 0.5, 0.6667, 0.0686], ["C", 0.5, 0.1667, 0.0686], ["C", 0.6667, 0.5, 0.0686], ["C", 0.8333, 0.8333, 0.0686], ["C", 0.6667, 1.0, 0.0686], ["C", 0.8333, 0.3333, 0.0686], ["C", 0.0, 0.6667, 0.0686], ["C", 0.0, 0.1667, 0.0686], ["Si", 0.1667, 0.5, 0.1099], ["Si", 0.3333, 0.8333, 0.1099], ["Si", 0.1667, 1.0, 0.1099], ["Si", 0.3333, 0.3333, 0.1099], ["Si", 0.5, 0.6667, 0.1099], ["Si", 0.5, 0.1667, 0.1099], ["Si", 0.6667, 0.5, 0.1099], ["Si", 0.8333, 0.8333, 0.1099], ["Si", 0.6667, 1.0, 0.1099], ["Si", 0.8333, 0.3333, 0.1099], ["Si", 0.0, 0.6667, 0.1099], ["Si", 0.0, 0.1667, 0.1099], ["C", 0.1667, 0.6667, 0.1236], ["C", 0.3333, 0.0, 0.1236], ["C", 0.1667, 0.1667, 0.1236], ["C", 0.3333, 0.5, 0.1236], ["C", 0.5, 0.8333, 0.1236], ["C", 0.5, 0.3333, 0.1236], ["C", 0.6667, 0.6667, 0.1236], ["C", 0.8333, 0.0, 0.1236], ["C", 0.6667, 0.1667, 0.1236], ["C", 0.8333, 0.5, 0.1236], ["C", 0.0, 0.8333, 0.1236], ["C", 0.0, 0.3333, 0.1236], ["Si", 0.1667, 0.6667, 0.1648], ["Si", 0.3333, 0.0, 0.1648], ["Si", 0.1667, 0.1667, 0.1648], ["Si", 0.3333, 0.5, 0.1648], ["Si", 0.5, 0.8333, 0.1648], ["Si", 0.5, 0.3333, 0.1648], ["Si", 0.6667, 0.6667, 0.1648], ["Si", 0.8333, 0.0, 0.1648], ["Si", 0.6667, 0.1667, 0.1648], ["Si", 0.8333, 0.5, 0.1648], ["Si", 0.0, 0.8333, 0.1648], ["Si", 0.0, 0.3333, 0.1648], ["C", 1.0, 0.5, 0.1784], ["C", 0.1667, 0.8333, 0.1784], ["C", 0.0, 0.0, 0.1784], ["C", 0.1667, 0.3333, 0.1784], ["C", 0.3333, 0.6667, 0.1784], ["C", 0.3333, 0.1667, 0.1784], ["C", 0.5, 0.5, 0.1784], ["C", 0.6667, 0.8333, 0.1784], ["C", 0.5, 1.0, 0.1784], ["C", 0.6667, 0.3333, 0.1784], ["C", 0.8333, 0.6667, 0.1784], ["C", 0.8333, 0.1667, 0.1784], ["Si", 1.0, 0.5, 0.2197], ["Si", 0.1667, 0.8333, 0.2197], ["Si", 0.0, 0.0, 0.2197], ["Si", 0.1667, 0.3333, 0.2197], ["Si", 0.3333, 0.6667, 0.2197], ["Si", 0.3333, 0.1667, 0.2197], ["Si", 0.5, 0.5, 0.2197], ["Si", 0.6667, 0.8333, 0.2197], ["Si", 0.5, 1.0, 0.2197], ["Si", 0.6667, 0.3333, 0.2197], ["Si", 0.8333, 0.6667, 0.2197], ["Si", 0.8333, 0.1667, 0.2197], ["C", 0.1667, 0.6667, 0.2335], ["C", 0.3333, 0.0, 0.2335], ["C", 0.1667, 0.1667, 0.2335], ["C", 0.3333, 0.5, 0.2335], ["C", 0.5, 0.8333, 0.2335], ["C", 0.5, 0.3333, 0.2335], ["C", 0.6667, 0.6667, 0.2335], ["C", 0.8333, 0.0, 0.2335], ["C", 0.6667, 0.1667, 0.2335], ["C", 0.8333, 0.5, 0.2335], ["C", 0.0, 0.8333, 0.2335], ["C", 0.0, 0.3333, 0.2335], ["H", 0.1667, 0.6667, 0.2568], ["H", 0.3333, 0.0, 0.2568], ["H", 0.1667, 0.1667, 0.2568], ["H", 0.3333, 0.5, 0.2568], ["H", 0.5, 0.8333, 0.2568], ["H", 0.5, 0.3333, 0.2568], ["H", 0.6667, 0.6667, 0.2568], ["H", 0.8333, 0.0, 0.2568], ["H", 0.6667, 0.1667, 0.2568], ["H", 0.8333, 0.5, 0.2568], ["H", 0.0, 0.8333, 0.2568], ["H", 0.0, 0.3333, 0.2568], ["O", 0.327, 0.3488, 0.9136], ["O", 0.1647, 0.0078, 0.6805], ["O", 0.3098, 0.7907, 0.8131], ["Hf", 0.4033, 0.2733, 0.777], ["Ga", 0.7302, 0.9991, 0.8674], ["Hf", 0.3079, 0.5113, 0.9404], ["O", 0.7932, 0.2576, 0.7743], ["O", 0.3627, 0.6457, 0.7486], ["Hf", 0.3517, 0.9411, 0.782], ["O", 0.0193, 0.5106, 0.6344], ["N", 0.5632, 0.0199, 0.8538], ["O", 0.9982, 0.1676, 0.9097], ["Hf", 0.3052, 0.4901, 0.7127], ["Hf", 0.6845, 0.4959, 0.838], ["N", 0.5769, 0.9621, 0.7961], ["O", 0.3489, 0.6831, 0.9649], ["N", 0.3426, 0.3456, 0.6898], ["Hf", 0.5623, 0.6416, 0.7657], ["O", 0.8202, 0.6685, 0.8614], ["N", 0.3323, 0.1647, 0.9609], ["O", 0.6538, 0.8071, 0.8569], ["O", 0.1227, 0.7473, 0.858], ["O", 0.5066, 0.5111, 0.6334], ["N", 0.6739, 0.8411, 0.9624], ["Hf", 0.6266, 0.1489, 0.8175], ["O", 0.0007, 0.9028, 0.7338], ["O", 0.5204, 0.5022, 0.8614], ["Ga", 0.8523, 0.1836, 0.9259], ["Hf", 0.8124, 0.9994, 0.6663], ["Hf", 0.7672, 0.4625, 0.7712], ["O", 0.0116, 0.1725, 0.6788], ["O", 0.0028, 0.0037, 0.6337], ["O", 0.5903, 0.4645, 0.7981], ["Hf", 0.1427, 0.1662, 0.9349], ["N", 0.1635, 0.3281, 0.9626], ["O", 0.8308, 0.1746, 0.9645], ["Hf", 0.5332, 0.8522, 0.933], ["Hf", 0.2074, 0.2008, 0.6612], ["Hf", 0.0012, 0.8319, 0.6566], ["N", 0.8183, 0.1598, 0.637], ["O", 0.6683, 0.3585, 0.9633], ["O", 0.0002, 0.9983, 0.9643], ["Hf", 0.4863, 0.8033, 0.8304], ["O", 0.9069, 0.5259, 0.7384], ["Ga", 0.2051, 0.6852, 0.889], ["N", 0.2846, 0.13, 0.7443], ["O", 0.6817, 0.5434, 0.6968], ["O", 0.8408, 0.3091, 0.6905], ["O", 0.8423, 0.6718, 0.9636], ["O", 0.326, 0.8398, 0.691], ["N", 0.4894, 0.6596, 0.9123], ["O", 0.8319, 0.8182, 0.6827], ["O", 0.6454, 0.842, 0.7474], ["Hf", 0.9876, 0.3365, 0.6599], ["Hf", 0.2022, 0.6863, 0.6631], ["O", 0.3284, 0.6544, 0.8593], ["O", 0.8613, 0.5432, 0.811], ["Hf", 0.9182, 0.3165, 0.7328], ["O", 0.6797, 0.8298, 0.6358], ["N", 0.8833, 0.1143, 0.7345], ["O", 0.8109, 0.3281, 0.9108], ["O", 0.4523, 0.6287, 0.8023], ["Hf", 0.7617, 0.0319, 0.7702], ["Hf", 0.6568, 0.6682, 0.8903], ["O", 0.8495, 0.8199, 0.9091], ["Hf", 0.3043, 0.9769, 0.9366], ["Hf", 0.3064, 0.0132, 0.7113], ["Hf", 0.5015, 0.3432, 0.9374], ["Hf", 0.5123, 0.3619, 0.7135], ["O", 0.3282, 0.173, 0.6323], ["O", 0.1545, 0.99, 0.9111], ["O", 0.212, 0.268, 0.7917], ["O", 0.1905, 0.512, 0.9052], ["O", 0.6752, 0.3148, 0.8513], ["Hf", 0.2382, 0.4762, 0.7786], ["Hf", 0.6251, 0.1768, 0.8873], ["O", 0.1039, 0.5143, 0.7994], ["O", 0.1577, 0.816, 0.6332], ["O", 0.6751, 0.5043, 0.9138], ["O", 0.5, 0.0135, 0.6341], ["Hf", 0.0496, 0.1399, 0.8287], ["O", 0.1315, 0.8291, 0.7856], ["N", 0.6523, 0.9993, 0.6877], ["O", 0.59, 0.3146, 0.7506], ["O", 0.1687, 0.8392, 0.9651], ["O", 0.4893, 0.172, 0.6936], ["O", 0.484, 0.9854, 0.9624], ["O", 0.3445, 0.8407, 0.9116], ["O", 0.6682, 0.322, 0.6351], ["Hf", 0.0639, 0.1057, 0.7494], ["O", 0.7527, 0.6395, 0.7561], ["O", 0.4807, 0.4904, 0.964], ["N", 0.4327, 0.4481, 0.7465], ["O", 0.4716, 0.1694, 0.9113], ["O", 0.9433, 0.0434, 0.7875], ["Hf", 0.0148, 0.8344, 0.8808], ["O", 0.0223, 0.7058, 0.6865], ["Hf", 0.884, 0.7017, 0.7195], ["Hf", 0.8679, 0.5195, 0.9332], ["Hf", 0.3193, 0.4731, 0.8748], ["O", 0.0465, 0.9813, 0.8501], ["O", 0.0228, 0.6683, 0.9082], ["Hf", 0.6184, 0.6441, 0.6651], ["O", 0.156, 0.3275, 0.6333], ["O", 0.4114, 0.9442, 0.7405], ["O", 0.1876, 0.3184, 0.8497], ["O", 0.9876, 0.5022, 0.9641], ["O", 0.8297, 0.6758, 0.6338], ["O", 0.1495, 0.5029, 0.6857], ["O", 0.8657, 0.1265, 0.8412], ["Ga", 0.8336, 0.8342, 0.9487], ["Hf", 0.5045, 0.8436, 0.7139], ["N", 0.1251, 0.3667, 0.7422], ["Hf", 0.6317, 0.1574, 0.6631], ["Hf", 0.0894, 0.6811, 0.815], ["N", 0.4809, 0.6673, 0.6917], ["N", 0.4432, 0.1367, 0.8028], ["O", 0.3276, 0.675, 0.6333], ["N", 0.6861, 0.0297, 0.9067]]}, "structure_after_r2scan": {"lattice_angstrom": [[9.228, 5.328, 0.0], [-9.228, 5.328, 0.0], [0.0, 0.0, 45.833]], "sites_fractional": [["Si", 0.0023, 0.501, 0.5974], ["Si", 0.1678, 0.8306, 0.5962], ["Si", 0.0001, 0.001, 0.5967], ["Si", 0.1651, 0.332, 0.5971], ["Si", 0.3339, 0.6663, 0.5977], ["Si", 0.3336, 0.167, 0.5972], ["Si", 0.4996, 0.4983, 0.598], ["Si", 0.6671, 0.8304, 0.5992], ["Si", 0.4988, 0.0001, 0.5987], ["Si", 0.6658, 0.3297, 0.5997], ["Si", 0.8291, 0.6638, 0.5975], ["Si", 0.8267, 0.1617, 0.5991], ["C", 0.1675, 0.6654, 0.5832], ["C", 0.3326, 0.9989, 0.5842], ["C", 0.166, 0.1664, 0.5835], ["C", 0.3327, 0.4987, 0.5845], ["C", 0.5018, 0.8334, 0.5853], ["C", 0.5016, 0.3331, 0.5846], ["C", 0.665, 0.6655, 0.584], ["C", 0.8317, 0.9979, 0.5848], ["C", 0.6648, 0.165, 0.5842], ["C", 0.8329, 0.4985, 0.5853], ["C", 0.9994, 0.832, 0.5844], ["C", 0.9967, 0.3307, 0.5847], ["Si", 0.1668, 0.6662, 0.5426], ["Si", 0.3335, 0.9999, 0.543], ["Si", 0.1665, 0.1667, 0.5427], ["Si", 0.3333, 0.4997, 0.5432], ["Si", 0.5008, 0.8336, 0.5436], ["Si", 0.5008, 0.3334, 0.5433], ["Si", 0.6661, 0.6666, 0.543], ["Si", 0.8325, 0.9996, 0.5433], ["Si", 0.6663, 0.1664, 0.5433], ["Si", 0.8328, 0.4992, 0.5435], ["Si", 0.9998, 0.833, 0.5429], ["Si", 0.9988, 0.3325, 0.5432], ["C", 0.1667, 0.5, 0.5294], ["C", 0.3333, 0.8333, 0.5294], ["C", 0.1667, 1.0, 0.5294], ["C", 0.3333, 0.3333, 0.5294], ["C", 0.5, 0.6667, 0.5294], ["C", 0.5, 0.1667, 0.5294], ["C", 0.6667, 0.5, 0.5294], ["C", 0.8333, 0.8333, 0.5294], ["C", 0.6667, 1.0, 0.5294], ["C", 0.8333, 0.3333, 0.5294], ["C", 0.0, 0.6667, 0.5294], ["C", 0.0, 0.1667, 0.5294], ["Si", 0.1667, 0.5, 0.488], ["Si", 0.3333, 0.8333, 0.488], ["Si", 0.1667, 1.0, 0.488], ["Si", 0.3333, 0.3333, 0.488], ["Si", 0.5, 0.6667, 0.488], ["Si", 0.5, 0.1667, 0.488], ["Si", 0.6667, 0.5, 0.488], ["Si", 0.8333, 0.8333, 0.488], ["Si", 0.6667, 1.0, 0.488], ["Si", 0.8333, 0.3333, 0.488], ["Si", 0.0, 0.6667, 0.488], ["Si", 0.0, 0.1667, 0.488], ["C", 0.1667, 0.6667, 0.4743], ["C", 0.3333, 0.0, 0.4743], ["C", 0.1667, 0.1667, 0.4743], ["C", 0.3333, 0.5, 0.4743], ["C", 0.5, 0.8333, 0.4743], ["C", 0.5, 0.3333, 0.4743], ["C", 0.6667, 0.6667, 0.4743], ["C", 0.8333, 0.0, 0.4743], ["C", 0.6667, 0.1667, 0.4743], ["C", 0.8333, 0.5, 0.4743], ["C", 0.0, 0.8333, 0.4743], ["C", 0.0, 0.3333, 0.4743], ["Si", 0.1667, 0.6667, 0.4331], ["Si", 0.3333, 0.0, 0.4331], ["Si", 0.1667, 0.1667, 0.4331], ["Si", 0.3333, 0.5, 0.4331], ["Si", 0.5, 0.8333, 0.4331], ["Si", 0.5, 0.3333, 0.4331], ["Si", 0.6667, 0.6667, 0.4331], ["Si", 0.8333, 0.0, 0.4331], ["Si", 0.6667, 0.1667, 0.4331], ["Si", 0.8333, 0.5, 0.4331], ["Si", 0.0, 0.8333, 0.4331], ["Si", 0.0, 0.3333, 0.4331], ["C", 1.0, 0.5, 0.4195], ["C", 0.1667, 0.8333, 0.4195], ["C", 0.0, 0.0, 0.4195], ["C", 0.1667, 0.3333, 0.4195], ["C", 0.3333, 0.6667, 0.4195], ["C", 0.3333, 0.1667, 0.4195], ["C", 0.5, 0.5, 0.4195], ["C", 0.6667, 0.8333, 0.4195], ["C", 0.5, 1.0, 0.4195], ["C", 0.6667, 0.3333, 0.4195], ["C", 0.8333, 0.6667, 0.4195], ["C", 0.8333, 0.1667, 0.4195], ["Si", 1.0, 0.5, 0.3782], ["Si", 0.1667, 0.8333, 0.3782], ["Si", 0.0, 0.0, 0.3782], ["Si", 0.1667, 0.3333, 0.3782], ["Si", 0.3333, 0.6667, 0.3782], ["Si", 0.3333, 0.1667, 0.3782], ["Si", 0.5, 0.5, 0.3782], ["Si", 0.6667, 0.8333, 0.3782], ["Si", 0.5, 1.0, 0.3782], ["Si", 0.6667, 0.3333, 0.3782], ["Si", 0.8333, 0.6667, 0.3782], ["Si", 0.8333, 0.1667, 0.3782], ["C", 0.1667, 0.6667, 0.3644], ["C", 0.3333, 0.0, 0.3644], ["C", 0.1667, 0.1667, 0.3644], ["C", 0.3333, 0.5, 0.3644], ["C", 0.5, 0.8333, 0.3644], ["C", 0.5, 0.3333, 0.3644], ["C", 0.6667, 0.6667, 0.3644], ["C", 0.8333, 0.0, 0.3644], ["C", 0.6667, 0.1667, 0.3644], ["C", 0.8333, 0.5, 0.3644], ["C", 0.0, 0.8333, 0.3644], ["C", 0.0, 0.3333, 0.3644], ["H", 0.1667, 0.6667, 0.3411], ["H", 0.3333, 0.0, 0.3411], ["H", 0.1667, 0.1667, 0.3411], ["H", 0.3333, 0.5, 0.3411], ["H", 0.5, 0.8333, 0.3411], ["H", 0.5, 0.3333, 0.3411], ["H", 0.6667, 0.6667, 0.3411], ["H", 0.8333, 0.0, 0.3411], ["H", 0.6667, 0.1667, 0.3411], ["H", 0.8333, 0.5, 0.3411], ["H", 0.0, 0.8333, 0.3411], ["H", 0.0, 0.3333, 0.3411], ["Si", 0.9999, 0.4993, 0.9999], ["Si", 0.1665, 0.8335, 0.0005], ["Si", 0.0012, 0.0018, 0.0012], ["Si", 0.1643, 0.3316, 0.9995], ["Si", 0.3362, 0.6712, 0.0011], ["Si", 0.3327, 0.1659, 0.9988], ["Si", 0.4977, 0.4998, 0.0005], ["Si", 0.6688, 0.8358, 0.9998], ["Si", 0.499, 0.9991, 0.9992], ["Si", 0.6675, 0.3364, 0.9997], ["Si", 0.8346, 0.6653, 0.0006], ["Si", 0.8343, 0.1687, 0.9995], ["C", 0.1669, 0.6668, 0.0134], ["C", 0.3341, 0.0006, 0.0135], ["C", 0.1677, 0.1668, 0.0136], ["C", 0.3324, 0.5012, 0.0136], ["C", 0.5025, 0.8361, 0.0138], ["C", 0.4994, 0.3334, 0.0133], ["C", 0.667, 0.6662, 0.0131], ["C", 0.8349, 0.0021, 0.0139], ["C", 0.6655, 0.1675, 0.0125], ["C", 0.834, 0.5001, 0.0138], ["C", 0.9995, 0.8334, 0.0138], ["C", 0.0001, 0.3341, 0.0137], ["Si", 0.1666, 0.6664, 0.0548], ["Si", 0.3338, 0.0004, 0.0547], ["Si", 0.1669, 0.1666, 0.0548], ["Si", 0.3328, 0.5, 0.0549], ["Si", 0.5007, 0.8341, 0.055], ["Si", 0.4996, 0.3329, 0.0547], ["Si", 0.6666, 0.6664, 0.0547], ["Si", 0.8337, 0.0005, 0.0549], ["Si", 0.666, 0.1667, 0.0544], ["Si", 0.8332, 0.4998, 0.055], ["Si", 0.9998, 0.8333, 0.0551], ["Si", 0.0001, 0.3334, 0.0547], ["C", 0.1667, 0.5, 0.0686], ["C", 0.3333, 0.8333, 0.0686], ["C", 0.1667, 1.0, 0.0686], ["C", 0.3333, 0.3333, 0.0686], ["C", 0.5, 0.6667, 0.0686], ["C", 0.5, 0.1667, 0.0686], ["C", 0.6667, 0.5, 0.0686], ["C", 0.8333, 0.8333, 0.0686], ["C", 0.6667, 1.0, 0.0686], ["C", 0.8333, 0.3333, 0.0686], ["C", 0.0, 0.6667, 0.0686], ["C", 0.0, 0.1667, 0.0686], ["Si", 0.1667, 0.5, 0.1099], ["Si", 0.3333, 0.8333, 0.1099], ["Si", 0.1667, 1.0, 0.1099], ["Si", 0.3333, 0.3333, 0.1099], ["Si", 0.5, 0.6667, 0.1099], ["Si", 0.5, 0.1667, 0.1099], ["Si", 0.6667, 0.5, 0.1099], ["Si", 0.8333, 0.8333, 0.1099], ["Si", 0.6667, 1.0, 0.1099], ["Si", 0.8333, 0.3333, 0.1099], ["Si", 0.0, 0.6667, 0.1099], ["Si", 0.0, 0.1667, 0.1099], ["C", 0.1667, 0.6667, 0.1236], ["C", 0.3333, 0.0, 0.1236], ["C", 0.1667, 0.1667, 0.1236], ["C", 0.3333, 0.5, 0.1236], ["C", 0.5, 0.8333, 0.1236], ["C", 0.5, 0.3333, 0.1236], ["C", 0.6667, 0.6667, 0.1236], ["C", 0.8333, 0.0, 0.1236], ["C", 0.6667, 0.1667, 0.1236], ["C", 0.8333, 0.5, 0.1236], ["C", 0.0, 0.8333, 0.1236], ["C", 0.0, 0.3333, 0.1236], ["Si", 0.1667, 0.6667, 0.1648], ["Si", 0.3333, 0.0, 0.1648], ["Si", 0.1667, 0.1667, 0.1648], ["Si", 0.3333, 0.5, 0.1648], ["Si", 0.5, 0.8333, 0.1648], ["Si", 0.5, 0.3333, 0.1648], ["Si", 0.6667, 0.6667, 0.1648], ["Si", 0.8333, 0.0, 0.1648], ["Si", 0.6667, 0.1667, 0.1648], ["Si", 0.8333, 0.5, 0.1648], ["Si", 0.0, 0.8333, 0.1648], ["Si", 0.0, 0.3333, 0.1648], ["C", 1.0, 0.5, 0.1784], ["C", 0.1667, 0.8333, 0.1784], ["C", 0.0, 0.0, 0.1784], ["C", 0.1667, 0.3333, 0.1784], ["C", 0.3333, 0.6667, 0.1784], ["C", 0.3333, 0.1667, 0.1784], ["C", 0.5, 0.5, 0.1784], ["C", 0.6667, 0.8333, 0.1784], ["C", 0.5, 1.0, 0.1784], ["C", 0.6667, 0.3333, 0.1784], ["C", 0.8333, 0.6667, 0.1784], ["C", 0.8333, 0.1667, 0.1784], ["Si", 1.0, 0.5, 0.2197], ["Si", 0.1667, 0.8333, 0.2197], ["Si", 0.0, 0.0, 0.2197], ["Si", 0.1667, 0.3333, 0.2197], ["Si", 0.3333, 0.6667, 0.2197], ["Si", 0.3333, 0.1667, 0.2197], ["Si", 0.5, 0.5, 0.2197], ["Si", 0.6667, 0.8333, 0.2197], ["Si", 0.5, 1.0, 0.2197], ["Si", 0.6667, 0.3333, 0.2197], ["Si", 0.8333, 0.6667, 0.2197], ["Si", 0.8333, 0.1667, 0.2197], ["C", 0.1667, 0.6667, 0.2335], ["C", 0.3333, 0.0, 0.2335], ["C", 0.1667, 0.1667, 0.2335], ["C", 0.3333, 0.5, 0.2335], ["C", 0.5, 0.8333, 0.2335], ["C", 0.5, 0.3333, 0.2335], ["C", 0.6667, 0.6667, 0.2335], ["C", 0.8333, 0.0, 0.2335], ["C", 0.6667, 0.1667, 0.2335], ["C", 0.8333, 0.5, 0.2335], ["C", 0.0, 0.8333, 0.2335], ["C", 0.0, 0.3333, 0.2335], ["H", 0.1667, 0.6667, 0.2568], ["H", 0.3333, 0.0, 0.2568], ["H", 0.1667, 0.1667, 0.2568], ["H", 0.3333, 0.5, 0.2568], ["H", 0.5, 0.8333, 0.2568], ["H", 0.5, 0.3333, 0.2568], ["H", 0.6667, 0.6667, 0.2568], ["H", 0.8333, 0.0, 0.2568], ["H", 0.6667, 0.1667, 0.2568], ["H", 0.8333, 0.5, 0.2568], ["H", 0.0, 0.8333, 0.2568], ["H", 0.0, 0.3333, 0.2568], ["O", 0.3294, 0.3474, 0.9136], ["O", 0.1608, 0.0025, 0.6798], ["O", 0.3197, 0.7893, 0.8131], ["Hf", 0.4182, 0.2815, 0.7775], ["Ga", 0.7367, 0.9992, 0.8688], ["Hf", 0.3094, 0.5091, 0.9406], ["O", 0.8017, 0.2569, 0.7727], ["O", 0.3505, 0.6533, 0.746], ["Hf", 0.3674, 0.9494, 0.784], ["O", 0.0206, 0.5057, 0.6336], ["N", 0.5716, 0.0207, 0.8543], ["O", 0.9995, 0.1633, 0.9095], ["Hf", 0.3122, 0.4968, 0.7113], ["Hf", 0.6954, 0.4985, 0.838], ["N", 0.589, 0.9668, 0.7966], ["O", 0.3506, 0.6806, 0.9648], ["N", 0.3362, 0.3417, 0.6906], ["Hf", 0.5898, 0.6384, 0.7663], ["O", 0.8279, 0.6684, 0.8613], ["N", 0.3343, 0.1636, 0.9608], ["O", 0.6646, 0.8093, 0.8571], ["O", 0.1313, 0.75, 0.8587], ["O", 0.5069, 0.5083, 0.6335], ["N", 0.6759, 0.84, 0.9626], ["Hf", 0.6472, 0.1528, 0.8185], ["O", 0.0682, 0.845, 0.7293], ["O", 0.5272, 0.5026, 0.861], ["Ga", 0.8568, 0.1824, 0.9265], ["Hf", 0.8083, 0.9937, 0.6668], ["Hf", 0.7794, 0.4563, 0.7708], ["O", 0.0083, 0.1687, 0.6784], ["O", 0.0029, 0.001, 0.6333], ["O", 0.6066, 0.4782, 0.7973], ["Hf", 0.1449, 0.1636, 0.9347], ["N", 0.1651, 0.3258, 0.9624], ["O", 0.8319, 0.1728, 0.9648], ["Hf", 0.5366, 0.851, 0.9333], ["Hf", 0.2049, 0.1955, 0.6614], ["Hf", 0.0017, 0.83, 0.6556], ["N", 0.8152, 0.1522, 0.6371], ["O", 0.6694, 0.3577, 0.9635], ["O", 0.001, 0.9976, 0.9642], ["Hf", 0.4973, 0.8066, 0.8306], ["O", 0.9138, 0.5098, 0.737], ["Ga", 0.2107, 0.6839, 0.8892], ["N", 0.2886, 0.1426, 0.7447], ["O", 0.6751, 0.5226, 0.6953], ["O", 0.8389, 0.3035, 0.6899], ["O", 0.8427, 0.6698, 0.9637], ["O", 0.3191, 0.8312, 0.6921], ["N", 0.4946, 0.6588, 0.9123], ["O", 0.8363, 0.8112, 0.6835], ["O", 0.6488, 0.8372, 0.7483], ["Hf", 0.984, 0.3304, 0.6587], ["Hf", 0.2006, 0.6808, 0.6626], ["O", 0.3365, 0.6544, 0.8593], ["O", 0.8708, 0.5437, 0.8108], ["Hf", 0.9256, 0.3127, 0.7307], ["O", 0.6803, 0.8269, 0.6359], ["N", 0.8995, 0.113, 0.7346], ["O", 0.8163, 0.327, 0.9115], ["O", 0.4669, 0.6377, 0.8008], ["Hf", 0.7723, 0.0287, 0.7691], ["Hf", 0.6608, 0.6658, 0.8903], ["O", 0.8528, 0.8186, 0.9093], ["Hf", 0.308, 0.9754, 0.9372], ["Hf", 0.2696, 0.9802, 0.715], ["Hf", 0.5046, 0.3425, 0.9376], ["Hf", 0.5021, 0.3424, 0.7123], ["O", 0.327, 0.1725, 0.6322], ["O", 0.1587, 0.9891, 0.9115], ["O", 0.2246, 0.2799, 0.7914], ["O", 0.1949, 0.5108, 0.9049], ["O", 0.6857, 0.3183, 0.8522], ["Hf", 0.2604, 0.5039, 0.7777], ["Hf", 0.6311, 0.1795, 0.8878], ["O", 0.1132, 0.5272, 0.7973], ["O", 0.1594, 0.8146, 0.6326], ["O", 0.6782, 0.501, 0.9136], ["O", 0.4968, 0.0084, 0.6341], ["Hf", 0.0519, 0.14, 0.8298], ["O", 0.1482, 0.8522, 0.7902], ["N", 0.6513, 0.9983, 0.6888], ["O", 0.5966, 0.3215, 0.7505], ["O", 0.1695, 0.8382, 0.9651], ["O", 0.4785, 0.1604, 0.6935], ["O", 0.4855, 0.9827, 0.9627], ["O", 0.348, 0.8391, 0.9118], ["O", 0.6672, 0.3175, 0.6352], ["Hf", 0.0999, 0.164, 0.7533], ["O", 0.7764, 0.6397, 0.7547], ["O", 0.4821, 0.4885, 0.9641], ["N", 0.4416, 0.4603, 0.7469], ["O", 0.4761, 0.1677, 0.9117], ["O", 0.9553, 0.056, 0.7885], ["Hf", 0.0195, 0.8343, 0.8816], ["O", 0.0124, 0.6784, 0.6805], ["Hf", 0.8941, 0.6729, 0.7162], ["Hf", 0.8704, 0.5184, 0.9336], ["Hf", 0.3259, 0.4724, 0.8748], ["O", 0.0466, 0.981, 0.8512], ["O", 0.026, 0.6658, 0.9085], ["Hf", 0.623, 0.6372, 0.6651], ["O", 0.1549, 0.3227, 0.6332], ["O", 0.4098, 0.9446, 0.7421], ["O", 0.1948, 0.3181, 0.8497], ["O", 0.9899, 0.5011, 0.9643], ["O", 0.8262, 0.6738, 0.6334], ["O", 0.1477, 0.4955, 0.6857], ["O", 0.8698, 0.1304, 0.842], ["Ga", 0.8349, 0.8326, 0.9489], ["Hf", 0.4995, 0.8407, 0.7144], ["N", 0.1334, 0.3684, 0.7433], ["Hf", 0.6214, 0.1513, 0.6637], ["Hf", 0.0989, 0.6901, 0.8156], ["N", 0.488, 0.6697, 0.6915], ["N", 0.469, 0.1523, 0.8028], ["O", 0.3276, 0.6706, 0.6331], ["N", 0.6897, 0.0292, 0.9074]]}, "definitions": "The barrier for holes is the channel's valence edge less the insulator's, and that for electrons is the insulator's conduction edge less the channel's. By our own rule, the glass's valence edge passes over one filled level for every 20 anions, which in oxides usually puts it 0.2 to 0.7 eV under the highest, and with nitrogen can put it further. Its conduction edge passes over up to as many empty levels that are spread over fewer than ten atoms.", "run_times": ["r²SCAN and HSE06 on the channel's crystal (8 atoms): 8 s on 16 vCPUs (Intel Xeon).", "melt, quench and vibrations of the glass with PET-MAD, 6 runs (108 atoms): 1,229 to 2,431 s each on 4 vCPUs (AMD EPYC, Intel Xeon).", "r²SCAN relaxation of the glass in the DFT code, 6 runs (108 atoms): 190 to 1,023 s each on 16 vCPUs (AMD EPYC, Intel Xeon).", "levels of the glass in the DFT code, once with HSE06 and twice with dielectric-dependent PBE0, 6 runs (108 atoms): 527 to 1,532 s each on 16 vCPUs (AMD EPYC, Intel Xeon).", "melt and quench of the insulator on the channel with PET-MAD, 10 runs (287 atoms): 1,191 to 4,056 s each on 16 vCPUs (AMD EPYC).", "r²SCAN relaxation of the stack in the DFT code, 10 runs (383 atoms): 319 to 854 s each on 16 vCPUs (AMD EPYC, Intel Xeon)."]}